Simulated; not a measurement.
{"formula": "Ca4Sb2S", "space_group": "I4/mmm", "property": "band gap", "method": {"name": "HSE06, without phonons or spin–orbit coupling, but for the values that name the coupling", "program": "dft", "known_error": "In our tests on 150 semiconductors to which it gave 1 to 4 eV, HSE06 missed the measured gap by 0.3 eV on average, and was up to about 1 eV too narrow in ionic ones."}, "notes": ["The change that spin–orbit coupling makes to the gap is from HSE06 made self-consistent with it.", "In our tests on 16 gaps under 4 eV, HSE06 with the coupling was 0.2 eV narrower than measured on average, and it can be 1 eV narrower in an ionic crystal.", "Coordinates of k are in the reciprocal axes of the conventional cell."], "structure": {"cell": {"a": 5.121, "c": 16.317}, "sites": [["Ca", "4c", 0, 0.5, 0], ["Ca", "4e", 0, 0, 0.1755], ["Sb", "4e", 0, 0, 0.3651], ["S", "2a", 0, 0, 0]], "relaxed_in": "r²SCAN+rVV10", "starting_structure": "a calculated one from the Alexandria database"}, "values": {"band_gap_eV": 1.44, "gap_type": "indirect", "valence_top_at": "Γ", "conduction_bottom_at": "zone-boundary point k = (0, 0, 1)", "least_direct_gap_eV": 1.77, "least_direct_gap_at": "Γ", "band_gap_with_spin_orbit_eV": 1.3, "least_direct_gap_with_spin_orbit_eV": 1.62}, "ground_state": {"method": "r²SCAN+rVV10", "program": "dft", "energy_above_hull_meV_per_atom": 96, "band_gap_eV": 1.14, "band_gap_with_spin_orbit_eV": 1.02, "magnetic_order": "none"}, "notes_on_the_results": {"notes": ["The remaining notes are on the crystal's structure and ground state.", "Another structure of this formula, one from the Materials Project in space group I-42d, lies 28 meV per atom below the crystal."]}, "run_times": {"this_property": ["HSE06 single point with band energies, 2 runs (7 atoms, bands at 1 k-point): 9 s (25 k-points) and 10 s (64 k-points) on 16 vCPUs (AMD EPYC).", "HSE06+SOC single point with band energies (7 atoms, 25 k-points, bands at 1 k-point): 31 s on 16 vCPUs (AMD EPYC).", "Together these used 13 vCPU-minutes."]}}